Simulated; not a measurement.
{"formula": "Ce2NiGa12", "space_group": "P4/nbm", "property": "relaxed structure and formation energy", "method": {"name": "r²SCAN", "program": "dft", "known_error": "On alloys and other crystals with few anions or none in our tests, it missed measured formation enthalpies by 0.05 eV per atom and volumes by 1.5% on average. Its competing phases and elements may have used any of our builds. Put on one zero, their energies agreed within 0.13 meV per atom in nine of ten, but about one magnetic run in fifty ended in another state."}, "notes": ["A learned potential took the relaxation's first steps, and DFT finished it. No distortion of lower symmetry was looked for, except any that an order of spins or orbitals brings, so the crystal may be unstable against one.", "The hull is built from a list of measured and predicted phases of these elements, in the same method. Most of those were relaxed by a learned potential and then loosely by DFT, which in a few left the potential's cell as it was.", "In our tests the cohesive energies of 22 transition metals missed by 0.4 eV per atom on average, and a compound carries its elements' errors in proportion.", "The states at the Fermi level are averaged over about 0.1 eV.", "A label such as Ga1 counts that element's sites, in the structure's order.", "The formation energy is relative to fcc Ce, ferromagnetic fcc Ni and α-Ga.", "Our list of phases has no other structure of this formula, so none was compared.", "r²SCAN leaves the 4f electron of trivalent Ce at the Fermi level, which can make an insulator a metal. A partly filled 4f shell has several states in r²SCAN, and a calculation can end in one that is up to 0.1 eV per atom above the lowest.", "r²SCAN can give a metal moments that are too large, or that the real one lacks, and can choose the wrong order.", "The moment on Ce is the spin alone, without the orbital moment, which opposes the spin and is usually larger."], "caution": "Some of these results are doubtful; see the notes after them.", "values": {"formation_energy_eV_per_atom": -0.445, "energy_above_hull_meV_per_atom": 0, "cohesive_energy_eV_per_atom": 3.56, "band_gap_eV": 0.0, "states_at_fermi_level_per_eV_per_atom": 0.3, "unenhanced_sommerfeld_coefficient_mJ_per_K2_per_mol_of_atoms": 0.72, "density_g_per_cm3": 7.01, "volume_Å3_per_atom": 18.57, "magnetic_order": "antiferromagnetic", "kind_of_order_is_decided_in_this_method": true, "net_moment_μB_per_formula_unit": 0.0, "dimensions_of_bonding": 3, "is_polar": false, "nearest_neighbours_Å": {"Ga–Ga": 2.44, "Ni–Ga": 2.48, "Ce–Ga": 3.16}, "neighbours": {"Ce": "14 Ga at 3.16 to 3.36 Å", "Ni": "8 Ga at 2.48 Å [cube]", "Ga1": "5 Ga (1 at 2.44 and 4 at 2.61 Å) and 4 Ce at 3.16 Å", "Ga2": "5 Ga (1 at 2.44 and 4 at 2.60 Å) and 4 Ce at 3.36 Å", "Ga3": "2 Ni at 2.48 Å, 7 Ga (1 at 2.56, 2 at 2.61 and 4 at 3.01 Å) and 2 Ce at 3.25 Å", "Ga4": "10 Ga (3 at 2.52 to 2.60 and 7 at 3.03 to 3.13 Å) and 1 Ce at 3.22 Å"}, "shortest_distances_of_other_pairs_Å": {"Ce–Ni": 3.74}, "lowest_mixture_of_other_formulas": [{"formula": "Ce2NiGa10", "space_group": "I4/mmm", "share_of_atoms": 0.867, "formation_energy_eV_per_atom": -0.508, "structure_is_from": "the Materials Project"}, {"formula": "Ga", "share_of_atoms": 0.133}], "energy_above_that_mixture_meV_per_atom": -5}, "measured": ["Measured at 298 K: a = 6.036 Å and c = 15.506 Å (Cho et al., Chemistry of Materials, 2008; COD 4001263). The relaxed volume is 1.4% smaller. In the measured cell, the relaxed fractional coordinates put every atom within 0.02 Å of its measured place.", "The measured magnetic order of its Ce atoms is antiferromagnetic, on a single crystal, at low temperature (Cho et al., Chemistry of Materials, 2008).", "The measured Néel temperature of its Ce atoms is 10 K, by magnetic susceptibility, on a single crystal (Cho et al., Chemistry of Materials, 2008).", "A real order can be non-collinear, or repeat over a longer distance than any of the few arrangements that are calculated.", "Measured: volume 18.83 Å³/atom (298 K, diffraction)."], "structure": {"origin_choice": 2, "cell": {"a": 6.02, "c": 15.37}, "sites": [["Ce", "4h", 0.75, 0.25, 0.2432], ["Ni", "2c", 0.75, 0.25, 0], ["Ga", "4g", 0.25, 0.25, 0.1811], ["Ga", "4g", 0.25, 0.25, 0.3401], ["Ga", "8m", 0.0003, 0.9997, 0.0832], ["Ga", "8m", 0.0718, 0.9282, 0.5718]], "relaxed_in": "r²SCAN", "before_relaxation": {"source": "a measured one from the Crystallography Open Database", "space_group": "P4/nbm", "origin_choice": 2, "cell": {"a": 6.036, "c": 15.506}, "sites": [["Ce", "4h", 0.75, 0.25, 0.2444], ["Ni", "2c", 0.75, 0.25, 0], ["Ga", "4g", 0.25, 0.25, 0.1814], ["Ga", "4g", 0.25, 0.25, 0.3395], ["Ga", "8m", 0.0002, 0.9998, 0.0834], ["Ga", "8m", 0.0702, 0.9298, 0.5718]]}}, "notes_on_the_results": {"notes": ["In its magnetic order, a distortion shifts atoms by up to 0.01 Å, which is averaged out in the structure that is given."]}, "run_times": {"relaxation_and_ground_state": ["The learned potential PET-OMat, first guess at the structure, which DFT may not use (30 atoms): 8 s on 4 vCPUs (Intel Xeon).", "r²SCAN single point (30 atoms, 16 k-points, spin-polarised): 3.4 min on 4 vCPUs (AMD EPYC).", "r²SCAN single point, 23 runs (spin-polarised): from 88 s (30 atoms, 100 k-points, light settings) to 73 min (60 atoms, 96 k-points) on 16 vCPUs (AMD EPYC), summing to 3.7 h.", "r²SCAN single point, 3 runs (spin-polarised): from 15 min (30 atoms, 192 k-points) to 86 min (60 atoms, 84 k-points) on 32 vCPUs (Intel Xeon), summing to 2.0 h.", "r²SCAN relaxation (30 atoms, 72 k-points, spin-polarised, 7 steps): 6.0 min on 16 vCPUs (AMD EPYC).", "r²SCAN relaxation (60 atoms, 40 k-points, spin-polarised, 6 steps): 2.3 h on 32 vCPUs (AMD EPYC).", "r²SCAN single point (30 atoms, 100 k-points, light settings): 9 s on 16 vCPUs (AMD EPYC).", "r²SCAN relaxation, with its SCF unconverged, 3 runs (60 atoms, spin-polarised): from 16 min (40 k-points) to 3.9 h (96 k-points) on 16 vCPUs (AMD EPYC), summing to 6.8 h.", "r²SCAN single point, out of memory (60 atoms, 84 k-points, spin-polarised): 5 s on 32 vCPUs (Intel Xeon).", "r²SCAN relaxation, out of memory (60 atoms, 96 k-points, spin-polarised): 5 s on 32 vCPUs (Intel Xeon).", "r²SCAN single point with band energies (60 atoms, 96 k-points, bands at 85 k-points, spin-polarised): 78 min on 16 vCPUs (AMD EPYC).", "Together these used 329 vCPU-hours."]}}